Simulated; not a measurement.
{"formula": "SrAuScSe3", "space_group": "P2_1/m", "property": "dielectric response", "method": {"name": "r²SCAN perturbation theory, at 0 K", "program": "dft", "known_error": "In our tests against measurements, in r²SCAN, electronic permittivities were typically 5% off (81 crystals)."}, "caution": "Some of these results are doubtful; see the notes after them.", "values": {"static_permittivity": null, "electronic_permittivity": null, "ionic_permittivity": null, "refractive_index": null, "principal_refractive_indices": null, "birefringence": null, "reflectance_below_the_gap": null, "electronic_polarisability_Å3_per_formula_unit": null, "static_permittivity_tensor": null, "electronic_permittivity_tensor": null, "born_charges_e": null, "infrared_active_frequencies_cm-1": null, "permittivity_that_each_adds": null, "other_optical_frequencies_cm-1": null, "highest_polar_longitudinal_frequency_cm-1": null}, "structure": {"cell": {"a": 8.034, "b": 4.033, "c": 9.32, "beta": 105.9}, "sites": [["Sr", "2e", 0.2157, 0.25, 0.2563], ["Au", "2e", 0.1138, 0.25, 0.5823], ["Sc", "2e", 0.6787, 0.25, 0.166], ["Se", "2e", 0.0946, 0.25, 0.8595], ["Se", "2e", 0.5617, 0.25, 0.8623], ["Se", "2e", 0.6982, 0.25, 0.4644]], "relaxed_in": "r²SCAN", "starting_structure": "a calculated one from the Open Quantum Materials Database"}, "ground_state": {"method": "r²SCAN", "program": "dft", "energy_above_hull_meV_per_atom": 66, "magnetic_order": "none"}, "notes_on_the_results": {"notes": ["The numbers that follow are only as calculated, and are too unsure to count as results. In r²SCAN the gap is only 0.05 eV, under our limit of 0.1 eV, below which the response to a field may not be converged.", "Electronic permittivity ε∞, with the ions held: 24.27 along b, and from 8.41 to 9.76 in the plane of a and c, with a mean of 14.15. Well below the gap and above the vibrations, the mean gives a refractive index of 3.761, and the birefringence is 2.026. The least direct gap is only 0.05 eV in r²SCAN, whose gaps are usually too narrow, so the electronic permittivity and the figures that grow with it may be too large. In our tests r²SCAN's ε∞ was 7% above measurement in GaAs, but 29% in Cu₂O, whose band edge has d states.", "Born charges in e, as means over directions: Sr +2.95 (principal values +2.62, +2.68 and +3.55), Au +1.36 (principal values +0.48, +1.07 and +2.54), Sc +3.62 (principal values +1.83, +4.31 and +4.70), Se1 −2.48 (principal values −3.10, −2.27 and −2.07), Se2 −2.64 (principal values −3.24, −2.59 and −2.09), Se3 −2.81 (principal values −3.58, −2.88 and −1.95).", "The static permittivity is too unsure to count as a result. A vibration at Γ is imaginary, at 26i cm⁻¹, so in r²SCAN the crystal would distort, unless zero-point motion or heat holds it. The ions' response holds only at a minimum. Moving the atoms along the vibration at 26i cm⁻¹ would lower the space group to P2_1. From the electrons and the real vibrations alone, the static permittivity would be 38.9 along b, and from 15.7 to 20.7 in the plane of a and c, with a mean of 25.1. That leaves out a polar vibration that came out imaginary or at zero, so a real crystal's value may be far higher for a field along that vibration's dipole.", "Optical vibrations at Γ, without the longitudinal shift, run from 26i to 253 cm⁻¹, and number 33. The lowest optical vibration's kinetic energy is 63% Au and 25% Se, and the highest one's 82% Sc and 14% Se. With the field that a long polar wave brings, the highest frequency in any direction is 267 cm⁻¹, and that vibration's kinetic energy is 76% Sc and 23% Se.", "By site, the lowest vibration's kinetic energy is 63% Au and 15% Se1.", "Spin–orbit coupling closes the gap in r²SCAN, so these values, which leave it out, may be far off.", "The remaining notes are on the crystal's structure and ground state.", "In r²SCAN, a gap as narrow as this crystal's is often half the real one, or less."]}, "run_times": {"this_property": ["r²SCAN DFPT Γ-point phonons, permittivity and Born charges with their ground state (12 atoms, 144 k-points, 1,440-point k-mesh for the field's response in a reduced basis): 35 min on 16 vCPUs (Intel Xeon).", "r²SCAN DFPT permittivity and Born charges with their ground state (12 atoms, 540 k-points, further k-points of its own for the field's response): 6.1 min on 16 vCPUs (Intel Xeon).", "r²SCAN DFPT Γ-point phonons with their ground state (12 atoms, 540 k-points): 9.5 min on 16 vCPUs (Intel Xeon).", "Together these used 13 vCPU-hours."]}}